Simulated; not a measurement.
{"formula": "Ba2FeO4", "space_group": "I4/mmm", "property": "relaxed structure and formation energy", "method": {"name": "r²SCAN+U (U = 2.5 eV on Fe)", "program": "dft", "known_error": "On oxides and halides with a U in our tests, it missed measured formation enthalpies by 0.03 eV per atom and volumes by 1% on average. Its competing phases and elements may have used any of our builds. Put on one zero, their energies agreed within 0.13 meV per atom in nine of ten, but about one magnetic run in fifty ended in another state."}, "notes": ["A learned potential took the relaxation's first steps, and DFT finished it. No distortion of lower symmetry was looked for, except any that an order of spins or orbitals brings, so the crystal may be unstable against one.", "The hull is built from a list of measured and predicted phases of these elements, in the same method. Most of those were relaxed by a learned potential and then loosely by DFT, which in a few left the potential's cell as it was.", "The energies of the metals with a U, and of O₂, F₂ and Cl₂, each have a shift that is fitted to measured formation enthalpies.", "The states at the Fermi level are averaged over about 0.1 eV.", "A label such as O1 counts that element's sites, in the structure's order.", "The formation energy is relative to bcc Ba, Fe's fitted energy and O₂'s fitted energy.", "r²SCAN+U can choose the wrong magnetic order, or give one to a crystal that really has none."], "caution": "Some of these results are doubtful; see the notes after them.", "structure": {"cell": {"a": 4.017, "c": 13.054}, "sites": [["Ba", "4e", 0, 0, 0.3578], ["Fe", "2a", 0, 0, 0], ["O", "4c", 0, 0.5, 0], ["O", "4e", 0, 0, 0.1467]], "relaxed_in": "r²SCAN+U (U = 2.5 eV on Fe)", "before_relaxation": {"source": "a calculated one from the Alexandria database", "space_group": "I4/mmm", "cell": {"a": 4.065, "c": 13.251}, "sites": [["Ba", "4e", 0, 0, 0.3576], ["Fe", "2a", 0, 0, 0], ["O", "4c", 0, 0.5, 0], ["O", "4e", 0, 0, 0.1481]]}}, "values": {"formation_energy_eV_per_atom": -2.434, "energy_above_hull_meV_per_atom": 9, "band_gap_eV": 0.0, "states_at_fermi_level_per_eV_per_atom": 0.08, "unenhanced_sommerfeld_coefficient_mJ_per_K2_per_mol_of_atoms": 0.2, "density_g_per_cm3": 6.22, "volume_Å3_per_atom": 15.05, "magnetic_order": "ferromagnetic", "kind_of_order_is_decided_in_this_method": false, "net_moment_μB_per_formula_unit": 4.0, "dimensions_of_bonding": 3, "is_polar": false, "nearest_neighbours_Å": {"Fe–O": 1.91, "Ba–O": 2.74}, "neighbours": {"Ba": "9 O (4 at 2.74, 1 at 2.76 and 4 at 2.84 Å)", "Fe": "6 O (2 at 1.91 and 4 at 2.01 Å) [FeO₆ octahedron]", "O1": "2 Fe at 2.01 Å (180° apart) and 4 Ba at 2.74 Å", "O2": "1 Fe at 1.91 Å and 5 Ba (1 at 2.76 and 4 at 2.84 Å)"}, "shortest_distances_of_other_pairs_Å": {"Ba–Fe": 3.39, "Ba–Ba": 3.71}, "lowest_mixture_of_other_formulas": [{"formula": "Ba3Fe2O6", "space_group": "I4/mmm", "share_of_atoms": 0.786, "formation_energy_eV_per_atom": -2.464, "structure_is_by_analogy": true}, {"formula": "BaO2", "space_group": "I4/mmm", "share_of_atoms": 0.214, "formation_energy_eV_per_atom": -2.186, "structure_is_from": "the Materials Project"}], "energy_above_that_mixture_meV_per_atom": -30}, "notes_on_the_results": {"notes": ["Through its 9 O, Ba shares faces with 5 Ba and 4 Fe, edges with 4 Ba, and corners with 8 Ba and 1 Fe. Through its 6 O, Fe shares faces with 8 Ba, and corners with 2 Ba and 4 Fe (Fe–O–Fe 180°).", "The crystal lies 9 meV per atom above another structure of this formula, one from our own calculations in space group Cmce. That structure has a formation energy of −2.443 eV per atom and 15.1 Å³ per atom, and is listed with 14 atoms in its primitive cell. On its own mesh of k-points, that structure's gap is 1.2 eV in r²SCAN+U (a full calculation may find another magnetic order, and a gap that differs by about 1 eV).", "Another structure of this formula, a measured one (COD 4318033) in space group P2_1/c, lies 25 meV per atom above the crystal.", "The relaxed crystal is itself among the listed phases, one built by analogy.", "The magnetic order is undecided, since the lowest states are too close to rank with confidence.", "The Fe ions lie on a symmetry axis and, by a rough count from the net moment, may have their d level partly filled, and no run started from a Jahn–Teller distortion that alternates from ion to ion. So r²SCAN+U could have missed a gap that needs such a distortion, or an order of the orbitals or charges.", "Occupations of the d shells' natural orbitals, out of 1 for each spin, with U = 2.5 eV on Fe: Fe, majority 1.00 × 3, 0.93, 0.83 and minority 0.34, 0.25, 0.17 × 2, 0.14.", "The electrons with a U may settle in several states, and this is the lowest that a search found in this cell.", "Its electrons could fill whole bands, but these overlap the next by at least 1.93 eV.", "The crystal comes out as a metal with its U, which suits insulators: a U favours moments, and an order of charges or orbitals that would open a gap can be missed."]}, "run_times": {"relaxation_and_ground_state": ["The learned potential PET-OMat, first guess at the structure, which DFT may not use (7 atoms): 14 s on 4 vCPUs (Intel Xeon).", "r²SCAN+U single point, 13 runs (spin-polarised): from 7 s (7 atoms, 243 k-points, light settings) to 27 s (7 atoms, 1,152 k-points) on 4 vCPUs, summing to 2.7 min.", "r²SCAN+U single point, 4 runs (spin-polarised): from 8 s (14 atoms, 144 k-points, light settings) to 2.8 min (28 atoms, 288 k-points) on 16 vCPUs, summing to 3.6 min.", "r²SCAN+U search for the lowest filling of the orbitals, 2 runs (7 atoms, 32 k-points, spin-polarised, light settings): 5 to 6 s each on 4 vCPUs (AMD EPYC).", "r²SCAN+U relaxation, 6 runs (spin-polarised): from 10 s (7 atoms, 400 k-points, 5 steps) to 99 s (28 atoms, 288 k-points, 5 steps) on 16 vCPUs (AMD EPYC), summing to 3.6 min.", "r²SCAN+U single point (7 atoms, 243 k-points, light settings): 6 s on 4 vCPUs (AMD EPYC).", "r²SCAN+U single point with band energies (7 atoms, 1,152 k-points, bands at 184 k-points, spin-polarised): 15 s on 16 vCPUs (AMD EPYC).", "r²SCAN+U single point with band energies (7 atoms, 1,152 k-points, bands at 13 k-points, spin-polarised): 31 s on 4 vCPUs (AMD EPYC).", "Together these used 2.2 vCPU-hours."]}}